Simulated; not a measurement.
{"formula": "ZrO2", "space_group": "Pbca", "property": "refractive index and optical absorption", "method": {"name": "r²SCAN by independent particles, moved to HSE06's gap, without excitons, local fields, phonons or spin–orbit coupling", "program": "dft", "known_error": "In our tests on 54 crystals with direct gaps over 1.2 eV, it missed the refractive index measured below the gap by 3% on average, while Abbe numbers were about a quarter too high, and absorption near the edge was often only half the measured."}, "notes": ["The remaining notes are on the crystal's structure and ground state.", "The gap in r²SCAN is typically 20 to 30% too narrow, by our tests."], "values": {"refractive_index_at_long_wavelengths": 2.15, "electronic_permittivity": 4.64, "refractive_index_at_589_nm": 2.2, "refractive_index_at_589_nm_by_polarisation": {"along a": 2.16, "along b": 2.23, "along c": 2.19}, "birefringence_at_long_wavelengths": 0.059, "birefringence_at_589_nm": 0.064, "abbe_number": 40, "onset_of_direct_absorption_at_1_per_μm_eV": 5.62, "onset_above_band_gap_eV": 0.24, "onset_of_direct_absorption_at_10_per_μm_eV": 6.14, "direct_absorption_at_589_nm_per_μm": 0, "efficiency_of_an_ideal_solar_cell_0.5_μm_thick_by_direct_absorption_percent": 0.0}, "measured": ["Measured on ZrO2 (phase not stated): electronic permittivity 4.8 (refractive index squared).", "Measured on ZrO2 (phase not stated): electronic permittivity 4.8 (from refractive index squared).", "Measured on ZrO2 (phase not stated): refractive index 2.2 (at 633 nm).", "Measured on ZrO2 (phase not stated): refractive index 2.19 (average index).", "Measured on ZrO2 (cubic, Fm-3m): refractive index 2.15 (probably yttria-stabilised).", "Measured on ZrO2 (phase not stated): refractive index 2.19.", "Measured on ZrO2 (phase not stated): refractive index 2.1 (at 633 nm).", "Measured on ZrO2 (phase not stated): size of the birefringence 0.07.", "Measured on ZrO2 (baddeleyite, P21/c): size of the birefringence 0.07 (greatest minus least index)."], "structure": {"cell": {"a": 5.099, "b": 10.092, "c": 5.27}, "sites": [["Zr", "8c", 0.247, 0.1155, 0.0342], ["O", "8c", 0.0022, 0.0222, 0.7388], ["O", "8c", 0.1277, 0.7104, 0.3742]], "relaxed_in": "r²SCAN", "starting_structure": "a calculated one from the Materials Project"}, "ground_state": {"method": "r²SCAN", "program": "dft", "energy_above_hull_meV_per_atom": 13, "magnetic_order": "none"}, "notes_on_the_results": {"notes": ["Every transition is moved up by 1.11 eV, which makes the least direct gap 5.52 eV, as in HSE06. The band gap in HSE06 is 5.38 eV, and without phonons nothing is absorbed between the two.", "The transition across r²SCAN's least direct gap, at Γ, is forbidden or nearly so: its Kane energy 2|p|²/m is under 0.01 eV. The first transition at that point whose mean Kane energy is 1 eV or more lies 0.91 eV higher.", "Some polarisation reaches 1 per μm at 5.59 eV, and at 5.78 eV all of them do, a spread of 0.19 eV. By axis, it is first reached at 5.78 eV along a, 5.59 eV along b and 5.75 eV along c.", "Up to 13 eV, the mean ε₂, smoothed, has peaks of 6.9 at 8.2 eV and 8.3 at 10.0 eV.", "The onsets share the error of HSE06's gap. In our tests on crystals other than halides to which it gave 4 to 6 eV, HSE06 missed 14 measured band gaps by 0.4 eV on average, nearly always too narrow, and 28 edges of absorption by as much, either way.", "The remaining notes are on the crystal's structure and ground state.", "The crystal lies 13 meV per atom above another structure of this formula, a measured one (COD 2300296) in space group P2_1/c."]}, "run_times": {"this_property": ["HSE06 single point with band energies (24 atoms, 18 k-points, bands at 3 k-points): 38 s on 16 vCPUs (AMD EPYC).", "r²SCAN single point with independent-particle optics, 2 runs (24 atoms, 64 k-points): 30 s (1 k-point for the optics, 79 empty bands) and 14 min (103 empty bands) on 4 vCPUs (Intel Xeon).", "Together these used 66 vCPU-minutes."]}}